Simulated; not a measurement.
{"formula": "KNaHfO3", "space_group": "C2/c", "property": "band gap", "method": {"name": "HSE06, without phonons or spin–orbit coupling, but for the values that name the coupling", "program": "dft", "known_error": "In our tests on crystals other than halides to which it gave 4 to 6 eV, HSE06 missed 14 measured band gaps by 0.4 eV on average, nearly always too narrow, and 28 edges of absorption by as much, either way."}, "notes": ["The change that spin–orbit coupling makes to the gap is from HSE06 made self-consistent with it.", "Coordinates of k are in the reciprocal axes of the conventional cell."], "structure": {"cell": {"a": 5.888, "b": 11.425, "c": 5.731, "beta": 96.83}, "sites": [["K", "4e", 0, 0.2355, 0.25], ["Na", "4e", 0, 0.9238, 0.25], ["Hf", "4e", 0, 0.5574, 0.25], ["O", "4e", 0, 0.7247, 0.25], ["O", "8f", 0.2225, 0.4775, 0.5001]], "relaxed_in": "r²SCAN", "starting_structure": "a calculated one, made by putting other elements into a structure from the Materials Project or the Crystallography Open Database and relaxing it with the learned potential PET-OMat"}, "values": {"band_gap_eV": 5.23, "gap_type": "direct", "valence_top_at": "Γ", "conduction_bottom_at": "Γ", "least_direct_gap_eV": 5.23, "band_gap_with_spin_orbit_eV": 5.22, "least_direct_gap_with_spin_orbit_eV": 5.22}, "ground_state": {"method": "r²SCAN", "program": "dft", "energy_above_hull_meV_per_atom": 60, "band_gap_eV": 4.32, "band_gap_with_spin_orbit_eV": 4.31, "magnetic_order": "none"}, "notes_on_the_results": {"notes": ["The valence bands are as high at the zone-boundary point k = (0, 1, 0), to within 0.01 eV."]}, "run_times": {"this_property": ["HSE06 single point with band energies, 2 runs (12 atoms): 19 s (3×3×3 k-mesh, bands at 1 k-point) and 20 s (32 k-points, bands at 2 k-points) on 16 vCPUs (Intel Xeon).", "HSE06+SOC single point with band energies (12 atoms, 3×3×3 k-mesh, bands at 1 k-point): 1.8 min on 16 vCPUs (Intel Xeon).", "Together these used 39 vCPU-minutes."]}}